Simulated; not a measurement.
{"formula": "CaMg(AsO4)F", "space_group": "C2/c", "property": "point defect", "of": {"defect": "F vacancy"}, "method": {"name": "DD-RSH-CAM supercell at one k-point, with the atoms held where r²SCAN left them after a search in PBEsol, and corrected for its size", "program": "VASP 6.6.1, with our DFT code for the band gap and the permittivities, and pydefect 0.10.1 for the correction", "known_error": "Seven anion vacancies' levels were 0.2 eV from measured ones on average."}, "notes": ["Charges from +1 to −1 were calculated, in a supercell of 80 atoms whose images lie 10.0 Å apart. There, at one mean-value k-point, away from Γ, VASP relaxed seven defect structures with PBEsol, and then, with r²SCAN, the best at each charge that the defect held. A relaxation stops, often at its first step in the second functional, once it is predicted to gain under 4 meV more in the first or 8 meV in the second, and that gain is counted. One that runs out of steps may have up to 50 meV left. The size correction (after Kumagai and Oba) uses a static permittivity of 7.9 to 15.1 by axis.", "In our tests on nine oxides of Zn, Cd or main-group metals, DD-RSH-CAM's gap was always wider than the measured one, by 0.7 eV on average. So this gap may be too wide, and levels may lie nearer one edge or both than is given.", "The remaining notes are on the crystal's structure and ground state.", "The gap in r²SCAN is typically 20 to 30% too narrow, by our tests."], "caution": "Some of these results are doubtful; see the notes after them.", "values": {"host_band_gap_eV": 8.84, "stable_charges": [1, -1], "transition_levels": [{"charges": "+1/-1", "above_valence_band_eV": 6.09, "below_conduction_band_eV": 2.75}]}, "structure": {"cell": {"a": 6.698, "b": 8.944, "c": 7.066, "beta": 113.42}, "sites": [["Ca", "4e", 0, 0.3322, 0.25], ["Mg", "4a", 0, 0, 0], ["As", "4e", 0, 0.6787, 0.25], ["O", "8f", 0.1133, 0.2151, 0.6203], ["O", "8f", 0.179, 0.438, 0.9231], ["F", "4e", 0, 0.0818, 0.25]], "relaxed_in": "r²SCAN", "starting_structure": "a measured one from the Crystallography Open Database"}, "ground_state": {"method": "r²SCAN", "program": "our DFT code", "energy_above_hull_meV_per_atom": 0, "magnetic_order": "none"}, "notes_on_the_results": {"notes": ["VASP then ran DD-RSH-CAM on three of the defect's structures and on the perfect cell, with the atoms held. Those are the states that were stable in r²SCAN or might become so, and the hybrid hasn't tested any other charge. The valence-band top is the perfect cell's highest level, moved by r²SCAN's step from its k-point to the true top, and the gap of 8.8 eV is DD-RSH-CAM's by our DFT code. DD-RSH-CAM's share of exact exchange falls from 100% at short range to 36% at long range, which is the inverse of the crystal's electronic permittivity, and is half way between at 0.3 Å.", "As the Fermi level rises through the gap, the defect's charge goes from +1 to −1. (+1/−1) lies 6.09 eV above the valence-band top and 2.75 eV below the conduction-band bottom. It takes more than one electron at once (negative U), and there the charge 0 lies 1.02 eV higher.", "Counting from the valence-band top, the study from r²SCAN's energies, in HSE06's gap of 6.3 eV, has (+1/−1) at 4.12 eV. That puts (+1/−1) 2.20 eV below HSE06's conduction-band bottom.", "At a charge of +1, its 2 nearest Mg (at first 1.91 Å away) move about 0.15 Å outwards, and its nearest Ca (at first 2.24 Å away) moves about 0.15 Å outwards. At a charge of −1, one O atom nearby moves 2.5 Å, into the empty site, and then has 2 Mg at 1.86 to 1.91 Å and 1 Ca at 2.11 Å.", "At a charge of −1, DD-RSH-CAM leaves a force of 1.6 eV/Å, net of any in the perfect cell, on an atom, so that state might gain up to some tenths of an eV by relaxing.", "At a charge of −1 it has in effect become O on F's site beside a vacancy of O. No barrier to that change was calculated, so a plain vacancy may persist, with other levels. Only the nearest neighbours are listed, so longer bonds may be left out."]}, "run_times": {"this_property": ["Our DFT code, r²SCAN DFPT permittivity and Born charges with their ground state (16 atoms, 48 k-points, further k-points of its own for the field's response): 12 s on 16 vCPUs (AMD EPYC).", "Our DFT code, RPA@r²SCAN dielectric matrix at one q-point with its ground state (16 atoms, 3 k-points, 810 empty bands, 150 eV screening cutoff): 13 s on 16 vCPUs (AMD EPYC).", "Our DFT code, DD-RSH-CAM single point (16 atoms, 30 k-points): 40 s on 16 vCPUs (AMD EPYC).", "Our DFT code, r²SCAN single point (16 atoms, 48 k-points): 9 s on 4 vCPUs (AMD EPYC).", "Our DFT code, HSE06 single point (16 atoms, 30 k-points): 32 s on 16 vCPUs (AMD EPYC).", "Our DFT code, r²SCAN single point with band energies (16 atoms, 120 k-points, bands at 4 k-points): 16 s on 4 vCPUs (AMD EPYC).", "Our DFT code, r²SCAN DFPT Γ-point phonons, permittivity and Born charges with their ground state (16 atoms, 48 k-points, further k-points of its own for the field's response): 23 s on 16 vCPUs (AMD EPYC).", "pydefect, finite-size charge corrections, 8 runs: 2 to 3 s each on 4 vCPUs, summing to 19 s.", "Its runs, timed or not, include those on the perfect crystal, and the semilocal search for the defect's structures."]}}